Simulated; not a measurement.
{"formula": "K3AgO2", "space_group": "Ibam", "property": "band gap", "method": {"name": "HSE06, without phonons or spin–orbit coupling, but for the values that name the coupling", "program": "dft", "known_error": "In our tests on 80 compounds of Cu or Ag, HSE06 missed the measured gap by 0.35 eV on average, and was usually too narrow."}, "structure": {"cell": {"a": 6.033, "b": 11.895, "c": 6.807}, "sites": [["K", "4a", 0, 0, 0.25], ["K", "8g", 0, 0.2621, 0.25], ["Ag", "4d", 0.5, 0, 0], ["O", "8j", 0.2449, 0.3759, 0]], "relaxed_in": "r²SCAN", "starting_structure": "a calculated one from the Alexandria database"}, "values": {"band_gap_eV": 3.11, "gap_type": "direct", "valence_top_at": "Γ", "conduction_bottom_at": "Γ", "least_direct_gap_eV": 3.11, "band_gap_with_spin_orbit_eV": 3.1}, "ground_state": {"method": "r²SCAN", "program": "dft", "energy_above_hull_meV_per_atom": 21, "band_gap_eV": 2.24, "magnetic_order": "none"}, "notes_on_the_results": {"notes": ["The gap with spin–orbit coupling is HSE06's, less the 0.01 eV that the coupling takes from the gap in r²SCAN on this structure.", "The remaining notes are on the crystal's structure and ground state.", "The crystal lies 21 meV per atom above another structure of this formula, one from the Materials Project in space group P2_12_12_1."]}, "run_times": {"this_property": ["HSE06 single point with band energies (12 atoms, 48 k-points, bands at 3 k-points): 18 s on 16 vCPUs (Intel Xeon).", "r²SCAN+SOC single point with band energies (12 atoms, 48 k-points, with a search for the band edges over many further k-points): 8 s on 16 vCPUs (Intel Xeon).", "Together these used 6.9 vCPU-minutes.", "Of these, the runs added for a study of the band edges with spin–orbit coupling (methods run: r²SCAN+SOC) used 2.1 vCPU-minutes.", "A calculation may also rest on runs that weren't added for it."]}}